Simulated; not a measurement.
{"formula": "Pb2ScSbO6", "space_group": "C2/c", "property": "spin–orbit splittings at the band edges", "method": {"name": "r²SCAN with spin–orbit coupling", "program": "dft", "known_error": "In our tests on 11 semiconductors with no atom heavier than tellurium, r²SCAN's split-off energies were typically 5% under the measured ones (in Carrier and Wei, arXiv:cond-mat/0403409), while its gaps are usually too narrow, and its spin splittings have had only one test against measurement (Sakano et al., arXiv:1205.3005)."}, "notes": ["The bands, and so the gap, were made self-consistent with spin–orbit coupling, with no atom moved.", "The crystal has an inversion, which with time reversal keeps every level twofold, so no band's spins are split.", "Coordinates of k are in the reciprocal axes of the conventional cell.", "The remaining notes are on the crystal's structure and ground state.", "The gap in r²SCAN is typically 20 to 30% too narrow, by our tests.", "With spin–orbit coupling a gap in r²SCAN is usually too narrow, so it needn't be nearer the real one than the gap without."], "structure": {"cell": {"a": 9.922, "b": 5.738, "c": 9.927, "beta": 109.05}, "sites": [["Pb", "8f", 0.129, 0.2243, 0.6287], ["Sc", "4e", 0, 0.2536, 0.25], ["Sb", "4c", 0.25, 0.25, 0], ["O", "8f", 0.1036, 0.2225, 0.0964], ["O", "8f", 0.141, 0.0194, 0.8575], ["O", "8f", 0.1451, 0.4932, 0.3731]], "relaxed_in": "r²SCAN", "starting_structure": "a calculated one from the Open Quantum Materials Database"}, "values": {"r²SCAN_gap_without_the_coupling_eV": 3.24, "r²SCAN_gap_with_the_coupling_eV": 2.93, "valence_top_at": "zone-boundary point k = (0.5, 0.5, −0.5)", "conduction_bottom_at": "zone-boundary point k = (1, 0, 0)", "valence_spin_splitting_meV": 0, "valence_spin_splitting_coefficient_α_eV_Å": 0, "conduction_spin_splitting_meV": 0, "conduction_spin_splitting_coefficient_α_eV_Å": 0}, "ground_state": {"method": "r²SCAN", "program": "dft", "energy_above_hull_meV_per_atom": 22, "magnetic_order": "none"}, "notes_on_the_results": {"notes": ["Without the coupling, neither edge is a threefold level that lies clear of the other bands, so no split-off energy is given."]}, "run_times": {"this_property": ["r²SCAN+SOC single point with band energies (20 atoms, 32 k-points, with a search for the band edges over many further k-points): 21 s on 16 vCPUs (Intel Xeon)."]}}